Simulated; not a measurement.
{"formula": "Ti2Pt2GaBi", "space_group": "I-42d", "property": "elastic stiffness", "method": {"name": "r²SCAN, from the stresses under strains of about 1% with the atoms relaxed, at 0 K", "program": "dft", "known_error": "In our tests of r²SCAN on semiconductors and insulators without moments, the bulk modulus was typically 6% from the measured one (167 crystals), and the shear modulus 4%, mostly too high (57)."}, "notes": ["The constants are the independent ones, in Voigt's notation, with x along a and y in the plane of a and b.", "The first three moduli are a polycrystal's, as Hill's means of Reuss's and Voigt's bounds, and they give the sound speeds and the Debye temperature. The hydrostatic bulk modulus is a single crystal's, in the limit of zero pressure. The minimum conductivity is Cahill's estimate of what vibrations alone would carry in the same solid fully disordered, at high temperature, and isn't the crystal's.", "An elastically stable crystal can still have unstable vibrations.", "The values leave out spin–orbit coupling.", "The remaining notes are on the crystal's structure and ground state.", "In an intermetallic compound, boride, carbide or silicide of a transition metal, the gap in r²SCAN can be too wide as well as too narrow.", "With spin–orbit coupling a gap in r²SCAN is usually too narrow, so it needn't be nearer the real one than the gap without."], "values": {"bulk_modulus_GPa": 139, "shear_modulus_GPa": 52.7, "young_modulus_GPa": 140, "poisson_ratio": 0.33, "elastically_stable": true, "elastic_constants_GPa": {"C11": 194, "C12": 115, "C13": 111, "C33": 192, "C44": 63.0, "C66": 62.4}, "density_g_per_cm3": 10.9, "hydrostatic_bulk_modulus_GPa": 139, "bulk_modulus_bounds_GPa": [139, 139], "shear_modulus_bounds_GPa": [51.5, 53.9], "universal_anisotropy_index": 0.24, "bulk_over_shear_modulus": 2.64, "young_moduli_along_x_y_z_GPa": [110, 110, 113], "linear_compressibilities_along_x_y_z_per_TPa": [2.34, 2.34, 2.49], "longitudinal_sound_speed_km_per_s": 4.39, "transverse_sound_speed_km_per_s": 2.2, "mean_sound_speed_km_per_s": 2.47, "debye_temperature_K": 273, "minimum_lattice_thermal_conductivity_W_per_m_K": 0.68}, "structure": {"cell": {"a": 6.167, "c": 12.265}, "sites": [["Ti", "8c", 0, 0, 0.2428], ["Pt", "8d", 0.2298, 0.25, 0.125], ["Ga", "4a", 0, 0, 0], ["Bi", "4b", 0, 0, 0.5]], "relaxed_in": "r²SCAN", "starting_structure": "a calculated one from the Open Quantum Materials Database"}, "ground_state": {"method": "r²SCAN", "program": "dft", "energy_above_hull_meV_per_atom": 0, "magnetic_order": "none"}, "run_times": {"this_property": ["r²SCAN relaxation in a fixed cell for the elastic constants, 5 runs (12 atoms, 245 k-points): from 12 s (1 step) to 47 s (4 steps) on 16 vCPUs (AMD EPYC), summing to 2.6 min."]}}